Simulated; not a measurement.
{"formula": "(NH4)3Zr2(SO4)F9·2H2O", "space_group": "C2/m", "property": "orbital make-up of the electronic states", "method": {"name": "r²SCAN+rVV10, with Löwdin's projections of the states", "program": "our DFT code", "known_error": "In our tests on 61 crystals, our DFT code and VASP agreed within 0.05 eV on a centre and 1 point on a share nine times in ten, but another choice of orbitals often changes a share by 10 to 60% of itself, and typically moves a centre by 0.1 eV, or by 0.3 for an early metal's d and 0.7 for a metal's p."}, "notes": ["Our DFT code projects the states on free atoms' orbitals, made orthogonal by Löwdin's method, and our own script averages over energy, so counts and shares are approximate.", "A shell's centre is the mean energy of the middle 80% of its filled states, over all its element's atoms, and its marks are the means around their 10% and 90% points. Its count includes its share of the bonds, so a formally empty shell has one too.", "What a shell has below the lowest energy that is counted, as in the 2s bands of N, O and F, is left out, so its count can be short.", "Energies are from the valence-band top, and states are counted down to −12 eV. A shell may have gaps between its marks, so its centre is a mean and needn't be a level. Weight in a distant band can pull a mark far out, and the centre too.", "The shares of the highest filled and the lowest empty state are means over any states that are degenerate with them. Those within 0.3 eV can differ, since a flatter band nearby can outweigh that state.", "The rest of the states lies in shells that aren't named, such as most elements' outer s, or in no orbital, as between the atoms. Most metals' empty p shells aren't projected on, so their neighbours' counts and shares take in part of that weight.", "The remaining notes are on the crystal's structure and ground state.", "The gap in r²SCAN+rVV10 is typically 20 to 30% too narrow, by our tests."], "values": {"filled_shells": {"N 2p": {"electrons_per_atom": 4.2, "centre_eV": -6.9, "lower_mark_eV": -7.3, "upper_mark_eV": -4.9}, "H 1s": {"electrons_per_atom": 0.4, "centre_eV": -7.07, "lower_mark_eV": -7.8, "upper_mark_eV": -5.7}, "Zr 4d": {"electrons_per_atom": 1.5, "centre_eV": -4.62, "lower_mark_eV": -5.7, "upper_mark_eV": -3.2}, "S 3p": {"electrons_per_atom": 1.2, "centre_eV": -5.5, "lower_mark_eV": -7.0, "upper_mark_eV": -3.7}, "O 2p": {"electrons_per_atom": 4.9, "centre_eV": -2.85, "lower_mark_eV": -7.1, "upper_mark_eV": -0.1}, "F 2p": {"electrons_per_atom": 5.6, "centre_eV": -3.43, "lower_mark_eV": -5.1, "upper_mark_eV": -2.3}}, "shares_within_0.3_eV_of_the_valence_band_top_percent": {"O 2p": 98, "N 2p": 1, "the rest": 1}, "shares_within_0.3_eV_of_the_conduction_band_bottom_percent": {"Zr 4d": 83, "F 2p": 14, "H 1s": 1, "the rest": 3}, "shares_of_the_highest_filled_state_percent": {"O 2p": 98, "N 2p": 1, "the rest": 1}, "shares_of_the_lowest_empty_state_percent": {"Zr 4d": 88, "F 2p": 9, "H 1s": 1, "the rest": 2}}, "structure": {"cell": {"a": 12.12, "b": 10.048, "c": 11.831, "beta": 116.72}, "sites": [["N", "4g", 0, 0.1821, 0], ["N", "4i", 0.3122, 0, 0.7107], ["N", "4i", 0.3287, 0, 0.3455], ["H", "4i", 0.3679, 0, 0.6663], ["H", "4i", 0.3717, 0, 0.4423], ["H", "4i", 0.363, 0, 0.8065], ["H", "4i", 0.3952, 0, 0.3152], ["H", "8j", 0.0392, 0.2394, 0.0793], ["H", "8j", 0.0688, 0.1239, 0.9967], ["H", "8j", 0.0964, 0.3347, 0.8235], ["H", "8j", 0.1712, 0.1949, 0.8474], ["H", "8j", 0.2265, 0.4171, 0.6862], ["H", "8j", 0.2437, 0.4178, 0.3165], ["Zr", "8j", 0.0648, 0.1796, 0.387], ["S", "4i", 0.2964, 0, 1.0005], ["O", "4i", 0.1826, 0, 0.0173], ["O", "4i", 0.4061, 0, 0.1286], ["O", "8j", 0.0919, 0.2418, 0.7958], ["O", "8j", 0.1978, 0.3791, 0.0682], ["F", "4f", 0.25, 0.25, 0.5], ["F", "4i", 0.0305, 0, 0.706], ["F", "4i", 0.1734, 0, 0.4578], ["F", "8j", 0.048, 0.3732, 0.4023], ["F", "8j", 0.1004, 0.1666, 0.5829], ["F", "8j", 0.1398, 0.1868, 0.2667]], "relaxed_in": "r²SCAN+rVV10", "starting_structure": "a calculated one from the Materials Project"}, "ground_state": {"method": "r²SCAN+rVV10", "program": "our DFT code", "energy_above_hull_meV_per_atom": 0, "magnetic_order": "none"}, "run_times": {"this_property": ["Our DFT code, r²SCAN+rVV10 single point with density of states (74 atoms, 4×4×4 k-mesh, 8×8×8 k-mesh for the density of states): 3.3 min on 16 vCPUs (AMD EPYC)."]}}